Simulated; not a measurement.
{"formula": "TiTa6Nb", "space_group": "Amm2", "property": "magnetic moments under pressure", "method": {"name": "r²SCAN, from cells of slightly less and more volume with the shape and atoms relaxed, at 0 K", "program": "dft", "known_error": "In our tests of r²SCAN on three strongly magnetic metals, the net moment's fall with pressure was within 12% of the measured one in two of them, but three times too small in YFe₂, and in 29 crystals whose d ln m/d ln V was 1 or more, another meta-GGA found no magnetic order in half, and typically differed by a factor of two in the rest."}, "notes": ["The values leave out spin–orbit coupling.", "The remaining notes are on the crystal's structure and ground state.", "r²SCAN can give a metal moments that are too large, or that the real one lacks, and can choose the wrong order."], "values": {"log_moment_slope_with_log_volume": 13.5, "hydrostatic_bulk_modulus_GPa": 174}, "structure": {"cell": {"a": 3.3, "b": 9.328, "c": 9.327}, "sites": [["Ti", "2a", 0, 0, 0], ["Ta", "2a", 0, 0, 0.4982], ["Ta", "2b", 0.5, 0, 0.7472], ["Ta", "4d", 0, 0.2496, 0.2494], ["Ta", "4e", 0.5, 0.2485, 0.4995], ["Nb", "2b", 0.5, 0, 0.2502]], "relaxed_in": "r²SCAN", "starting_structure": "a calculated one from the Alexandria database"}, "ground_state": {"method": "r²SCAN", "program": "dft", "energy_above_hull_meV_per_atom": 38, "magnetic_order": "antiferromagnetic"}, "notes_on_the_results": {"notes": ["With 2% less and more volume (steps of 0.02 in ln V), and the shape and atoms relaxed, in the same magnetic order, the pressure changes by +3.61 and −3.33 GPa, which is a bulk modulus of 174 GPa. Each 1% of volume changes a by 0.32%, b by 0.32% and c by 0.35%.", "The integral of the spin density's size, which is 0.18 μB per atom, changes by −29.22% when squeezed and by +24.61% when stretched, so d ln m/d ln V is 13.46."]}, "run_times": {"this_property": ["r²SCAN relaxation in a fixed cell, 7 runs (16 atoms, 320 k-points, spin-polarised): from 97 s (3 steps) to 3.1 min (4 steps) on 16 vCPUs (AMD EPYC), summing to 16 min."]}}